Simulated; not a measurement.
{"film": "amorphous In–Ga–Zn oxide (In:Ga:Zn = 2:3:1)", "defect": "one H in an oxygen vacancy", "method": "Plane-wave PAW DFT in VASP 6.6.1, with the potentials In_d, Ga_d_GW, Zn, O and H, at 450 eV, in a periodic amorphous cell of about 72 metal atoms, made self-consistent at the one k-point (¼, ¼, ¼). Each run begins with a rough one in PBEsol, which in a charged cell gives a BRMIX warning, as it starts from neutral atoms. Every run is a single point at a structure that r²SCAN relaxed in our DFT code, in a cell that a learned potential had quenched. A defect's structure is a minimum from a search about one site. It needn't be the lowest there, nor its charge the stable one. The cell has one defect for about 100 O, and a uniform background cancels any charge. Its O are matched to the perfect film's by the least movement, which also names any vacant site, and a distance from the defect is from the nearest of that site and its H. r²SCAN and LAK are meta-GGAs, and HSE06 is a screened hybrid. A shift is a core electron's binding energy, as XPS sees it, less its element's mean in the perfect cell. An initial-state shift has no hole, and is that of the depth of r²SCAN's 1s level, for the metals too. A shift with the hole comes from the cost in total energy of taking an electron from one atom's O 1s, In 3d, Ga 2p or Zn 2p shell and out of the cell, while the valence electrons relax, without spin, and the atoms and the other core electrons are held. That cost less the 1s level's depth is set against its mean over eight O, or two atoms of that metal, drawn at random from the perfect cell, and the difference is added to the initial-state shift. A defect's cell is aligned with the perfect one on the levels of the half of the atoms that lie furthest from the defect. The atoms described are any hydroxyl's O, the nearest metal to any H on metal and, where electrons are trapped, the nearby metal or pair of metals whose spheres gain most s electrons in r²SCAN. Beside an H, those must also match the metals that hold the electrons in our DFT code. If that leaves no O or no metal, the most changed one is added, which is that within 4 Å whose 1s level the defect moves most, up or down. In, Ga and Zn count as bonded to O within 2.65, 2.35 and 2.5 Å, and to H within 2.45, 2.2 and 2.25, and H to O within 1.3.", "film's_making": "The film is modelled by 8 cubic, periodic and stoichiometric cells of 174 atoms, with no surface and no hydrogen of their own. A learned potential cooled each from a melt, at 10 K/ps from 1,900 to 700 K, at no pressure. r²SCAN relaxed the cells to zero pressure, though a cube keeps a shear stress of about 1 GPa, and aged them: it put a vacancy (neutral, and +2) or a proton at each O, or a hydride beside each metal atom, relaxed, undid that and relaxed again, and kept any form that was over 0.04 eV lower with no O–O or metal–metal bond. A wider search can still find lower ones. A sputtered or ALD film isn't made so, and its structure may differ.", "known_errors": "An initial-state shift can have the wrong sign beside a defect: in our first 450 or so defects, r²SCAN's hole added 0.4 to 1.0 eV at a hydroxyl, and took 0.3 to 1.0 eV from a metal with trapped electrons, 0.2 ± 0.1 from a hydride's metal and 0.1 ± 0.2 from an O beside a vacancy. Beside a charged defect that was alone, with no free carriers, the shifts would be roughly 0.2 eV higher for each positive charge and lower for each negative one, which can be 100% of them, and that isn't added. The few drawn atoms leave the zero of the shifts with a hole unsure by about 0.04 eV, or 8% of a shift of 0.5 eV. In five defects' cells, a cutoff of 600 eV or four k-points moved r²SCAN's shifts by at most 0.01 eV, or 2% of their mean size. Between gases, such shifts were within about 5% of those of PySCF with all electrons, though each metal had only two or three gases. No larger cell was tried, and no second code has repeated a film.", "lab_check": "Against hydroxyls' measured O 1s shifts in eight crystalline hydroxides and oxyhydroxides, r²SCAN's were 14% (0.16 eV) off on average, mostly too small, which passes our bar of 25%. LAK's and HSE06's were 12% off. In amorphous InGaZnO₄, ZnGa₂O₄ and ZnAl₂O₄, seven separations of O 1s from a metal's line, less the same in that metal's own oxide, were 92% (0.23 eV) off in r²SCAN, which misses that bar, though the sources themselves scatter by 0.1 to 0.3 eV. The shifts of metal–metal bonds in GaSe and InSe had the right sign and were 33% too small, but are too few for a test. No shift at a vacancy or a hydride was checked.", "series": "XPS shifts: single H atoms in oxygen vacancies in amorphous In–Ga–Zn oxide (In:Ga:Zn = 2:3:1)", "cell": {"name": "cell 2, site 158", "atoms_with_no_defect": "In24 Ga36 Zn12 O102", "side_Å": 12.98, "film's_density_g/cm³": 5.81}, "charge": "−1", "hydrogen_is": "H on metal", "metals_about_the_vacant_site_in_the_perfect_film": "In2Ga", "atoms_within_4_Å_of_the_defect_or_described_below,_by_their_numbers_in_this_cell,_xyz_in_Å": "the vacant site: -0.23 -0.46 0.59; H 173: 0.00 0.00 0.00; Ga 43: -1.28 0.92 0.22; In 1: 1.83 -0.27 -0.24; O 97: -2.45 -0.42 0.89; In 23: -1.11 -1.87 2.10; O 78: 1.71 -1.06 1.72; O 150: -2.10 0.74 -1.42; O 127: 1.06 -1.57 -1.88; O 133: -0.81 2.51 0.87; O 72: 2.37 1.30 -1.44; O 131: 0.47 1.28 3.10; Ga 35: 2.12 0.48 2.82; O 154: 3.06 1.07 1.12; In 4: -3.10 -1.07 -1.24; O 145: -0.17 2.72 -2.20; O 151: -1.24 -3.76 -0.17; O 146: 1.51 -3.57 0.33; O 89: -2.30 -0.43 3.57; Ga 24: -1.66 1.82 -2.82; Ga 25: 2.82 -2.57 1.37; O 160: 3.26 -1.91 -0.48; Ga 39: 1.50 2.11 -2.81; Ga 34: -3.70 0.22 2.22", "about_this_form": ["In r²SCAN this form's highest filled level lies over the conduction edge or within 0.3 eV of it, so in a larger cell the band may take its electrons.", "The perfect film here is a lower form of the cell, to which the search for this defect led, though the drawn atoms are the first form's.", "Its H is bonded as at charge +1, and metals nearby trap the two further electrons. Except in Ga-rich films with no In, such forms nearly always lie over their site's form at +1 in HSE06, even with the Fermi level at the conduction edge.", "The film doesn't go back once this defect is undone, so its changes include a lasting rearrangement."], "atoms": [{"line": "O 1s of atom 97", "is": "the most changed O within 4 Å", "neighbours_(and_how_many_O_each_metal_has)": "Ga at 1.90 Å (3 O), Ga at 1.93 Å (5 O), In at 2.32 Å (3 O), In at 2.33 Å (5 O)", "from_the_defect_Å": 2.24, "in_the_perfect_film": "Ga at 1.78 Å (4 O), Ga at 1.89 Å (4 O), In at 2.17 Å (5 O)", "moved_from_there_Å": 0.45, "initial-state_shift_in_r²SCAN_eV": 0.78, "of_which_the_change_from_the_perfect_film_eV": 0.79, "shift_with_the_hole_eV": {"r²SCAN": 0.5, "LAK": 0.46, "HSE06": 0.48}}, {"line": "Ga 2p of atom 43", "is": "the nearest metal to an H on metal", "neighbours": "O at 1.78, 1.85 and 1.90 Å; H at 1.59 Å; nearest metal In at 3.08 Å", "from_the_defect_Å": 1.59, "in_the_perfect_film": "O at 1.80, 1.81, 1.85 and 1.89 Å; nearest metal In at 3.01 Å", "moved_from_there_Å": 0.19, "initial-state_shift_in_r²SCAN_eV": 0.49, "of_which_the_change_from_the_perfect_film_eV": 0.74, "shift_with_the_hole_eV": {"r²SCAN": 0.34, "LAK": 0.28, "HSE06": 0.32}}, {"line": "In 3d of atom 23", "is": "a metal with a share of the trapped electrons", "neighbours": "O at 2.32, 2.38 and 2.38 Å; nearest metal In at 3.21 Å", "from_the_defect_Å": 2.25, "in_the_perfect_film": "O at 2.07, 2.13, 2.16, 2.18 and 2.24 Å; nearest metal Ga at 2.94 Å", "moved_from_there_Å": 1.53, "s_electrons_gained_in_r²SCAN": 0.39, "initial-state_shift_in_r²SCAN_eV": 0.1, "of_which_the_change_from_the_perfect_film_eV": -0.07, "shift_with_the_hole_eV": {"r²SCAN": -0.7, "LAK": -0.69, "HSE06": -0.77}}], "other_atoms_within_4_Å": {"columns": "the atom (and its neighbours), its distance from the defect in Å, its initial-state shift in r²SCAN, and the change in that from the perfect film, in eV", "rows": ["In 1 (5 O and 1 H, was 6 O) 1.86 0.03 0.15", "O 78 (InGa2, was In2Ga2) 2.32 -0.54 -0.29", "O 150 (InGa2) 2.64 0.43 0.27", "O 127 (InGa2) 2.67 0.14 0.13", "O 133 (InGa2) 2.77 -0.20 0.17", "O 72 (In2Ga) 3.06 -0.22 0.04", "O 131 (Ga2Zn, was InGa2) 3.13 -0.55 -0.29", "Ga 35 (5 O) 3.37 -0.36 -0.09", "O 154 (In2GaZn) 3.43 -0.09 0.05", "In 4 (5 O) 3.47 0.45 0.38", "O 145 (InGa2) 3.50 0.26 0.10", "O 151 (InGaZn) 3.53 0.10 0.35", "O 146 (Ga3) 3.57 -0.17 0.04", "O 89 (In2GaZn, was In2Zn) 3.63 -0.09 0.19", "Ga 24 (4 O) 3.74 0.17 -0.02", "Ga 25 (6 O) 3.79 -0.20 -0.01", "O 160 (In2Ga2) 3.81 0.30 0.08", "Ga 39 (4 O) 3.82 -0.19 0.12", "Ga 34 (5 O, was 4 O) 3.89 0.48 0.48"]}, "initial-state_shifts_in_r²SCAN_of_the_cell's_101_O": {"mean_change_from_the_perfect_film_of_the_13_within_4_Å_eV": 0.12, "greatest_eV": {"here": 0.93, "at_the_same_sites_in_the_perfect_film": 1.07}, "number_over_+0.8_eV": {"here": 1, "at_the_same_sites_in_the_perfect_film": 3}}, "rough_addition_to_the_shifts_beside_the_defect_if_it_were_alone,_with_no_background_or_free_carriers,_as_a_point_charge_in_the_film's_calculated_static_permittivity_eV": -0.2, "mean_seconds_for_one_hole_on_16_vCPUs,_with_the_last_two_starting_from_r²SCAN's_orbitals": {"the start in PBEsol": 288, "r²SCAN": 478, "LAK": 642, "HSE06": 3215}, "run_times": ["r²SCAN ground state, with core levels and field gradients, in VASP, 2 runs (174 atoms): 628 to 1,389 s each on 16 vCPUs (AMD EPYC).", "single points with a core hole in r²SCAN, then LAK, then HSE06, in VASP, 3 runs (174 atoms): 3,062 to 5,453 s each on 16 vCPUs (AMD EPYC, Intel Xeon).", "LAK ground state, with core levels and field gradients, in VASP (174 atoms): 697 s on 16 vCPUs (AMD EPYC).", "HSE06 ground state, with core levels and field gradients, in VASP (174 atoms): 2,403 s on 16 vCPUs (AMD EPYC)."]}